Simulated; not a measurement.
{"formula": "CrTa2O5N", "space_group": "C2/m", "property": "relaxed structure and formation energy", "method": {"name": "r²SCAN+U (U = 1 eV on Cr)", "program": "dft", "known_error": "On oxides and halides with a U in our tests, it missed measured formation enthalpies by 0.03 eV per atom and volumes by 1% on average. Its competing phases and elements may have used any of our builds. Put on one zero, their energies agreed within 0.13 meV per atom in nine of ten, but about one magnetic run in fifty ended in another state."}, "notes": ["A learned potential took the relaxation's first steps, and DFT finished it. No distortion of lower symmetry was looked for, except any that an order of spins or orbitals brings, so the crystal may be unstable against one.", "The values with spin–orbit coupling rest on a further run, with no atom moved and the spins started along c. All the others leave it out.", "The hull is built from a list of measured and predicted phases of these elements, in the same method. Most of those were relaxed by a learned potential and then loosely by DFT, which in a few left the potential's cell as it was.", "The energies of the metals with a U, and of O₂, F₂ and Cl₂, each have a shift that is fitted to measured formation enthalpies.", "A label such as Cr1 counts that element's sites, in the structure's order.", "Its gap is called direct or indirect in the zone of the magnetic cell, which is twice as large as the crystal's primitive cell and folds its bands.", "In our tests on oxides, the gap in r²SCAN with a U missed measured ones by 0.5 eV on average, and was about as often too wide as too narrow.", "r²SCAN+U can choose the wrong magnetic order, or give one to a crystal that really has none."], "structure": {"cell": {"a": 6.678, "b": 6.645, "c": 9.126, "beta": 90.36}, "sites": [["Cr", "2a", 0, 0, 0], ["Cr", "2d", 0, 0.5, 0.5], ["Ta", "4i", 0.0087, 0, 0.3264], ["Ta", "4i", 0.486, 0, 0.1687], ["O", "4g", 0, 0.3062, 0], ["O", "4i", 0.1965, 0, 0.4982], ["O", "4i", 0.1958, 0, 0.8303], ["O", "8j", 0.0037, 0.3045, 0.3341], ["N", "4i", 0.1985, 0, 0.1682]], "relaxed_in": "r²SCAN+U (U = 1 eV on Cr)", "before_relaxation": {"source": "a calculated one from the Alexandria database", "space_group": "C2/m", "cell": {"a": 6.763, "b": 6.732, "c": 9.217, "beta": 90.39}, "sites": [["Cr", "2a", 0, 0, 0], ["Cr", "2d", 0, 0.5, 0.5], ["Ta", "4i", 0.008, 0, 0.3263], ["Ta", "4i", 0.4853, 0, 0.1686], ["O", "4g", 0, 0.3077, 0], ["O", "4i", 0.195, 0, 0.498], ["O", "4i", 0.196, 0, 0.829], ["O", "8j", 0.0038, 0.3042, 0.3324], ["N", "4i", 0.1987, 0, 0.1695]]}}, "values": {"formation_energy_eV_per_atom": -2.607, "energy_above_hull_meV_per_atom": 53, "band_gap_eV": 2.08, "gap_is_direct": false, "least_direct_gap_eV": 2.14, "density_g_per_cm3": 8.33, "volume_Å3_per_atom": 11.25, "magnetic_order": "antiferromagnetic", "kind_of_order_is_decided_in_this_method": true, "net_moment_μB_per_formula_unit": 0.0, "formation_energy_with_spin_orbit_eV_per_atom": -2.603, "band_gap_with_spin_orbit_eV": 2.08, "dimensions_of_bonding": 3, "is_polar": false, "nearest_neighbours_Å": {"Ta–N": 1.92, "Ta–O": 1.97, "Cr–O": 2.0, "Cr–N": 2.02}, "neighbours": {"Cr1": "2 N at 2.02 Å and 4 O at 2.03 Å [CrN₂O₄ octahedron, angles 81 to 99°]", "Cr2": "6 O (4 at 2.00 and 2 at 2.03 Å) [CrO₆ octahedron, angles 81 to 99°]", "Ta1 and Ta2": "1 N at 1.92 to 1.93 Å and 5 O at 1.97 to 2.13 Å [TaNO₅ octahedron, angles 79 to 100°]", "O1 and O2": "2 Ta at 2.00 to 2.11 Å and 1 Cr at 2.03 Å", "O3 and O4": "2 Ta at 1.97 to 2.13 Å and 1 Cr at 2.00 to 2.03 Å", "N": "2 Ta at 1.92 and 1.93 Å and 1 Cr at 2.02 Å"}, "shortest_distances_of_other_pairs_Å": {"Cr–Ta": 2.98, "Ta–Ta": 3.09}, "lowest_mixture_of_other_formulas": [{"formula": "CrTaO4", "space_group": "I4_1md", "share_of_atoms": 0.667, "formation_energy_eV_per_atom": -2.875, "structure_is_from": "the Materials Project"}, {"formula": "TaON", "space_group": "P2_1/c", "share_of_atoms": 0.333, "formation_energy_eV_per_atom": -2.229, "structure_is_from": "the Materials Project"}], "energy_above_that_mixture_meV_per_atom": 53}, "notes_on_the_results": {"notes": ["Through its 4 O and 2 N, Cr1 shares edges with 2 Ta, and corners with 8 Ta. Through its 6 O, Cr2 shares edges with 2 Ta, and corners with 8 Ta. Through its 5 O and 1 N, each Ta shares edges with 1 Cr and 1 Ta, and corners with 4 Cr and 4 Ta (Ta–N/O–Ta 129 to 134°).", "The formation energy is relative to Cr's fitted energy, bcc Ta, O₂'s fitted energy and N₂ molecules.", "Another structure of this formula, one from the Materials Project in space group Pmn2_1, lies 11 meV per atom below the crystal. That structure has a formation energy of −2.618 eV per atom and 11.2 Å³ per atom, and is listed with 18 atoms in its primitive cell. On its own mesh of k-points, that structure's gap is 1.9 eV in r²SCAN+U (a full calculation may find another magnetic order, and a gap that differs by about 1 eV).", "Occupations of the d shells' natural orbitals, out of 1 for each spin, with U = 1 eV on Cr: Cr1, majority 0.98 × 2, 0.97, 0.37, 0.26 and minority 0.28, 0.21, 0.09, 0.08 × 2; Cr2, majority 0.98 × 2, 0.97, 0.30, 0.29 and minority 0.23, 0.22, 0.09, 0.08, 0.07."]}, "run_times": {"relaxation_and_ground_state": ["The learned potential PET-OMat, first guess at the structure, which DFT may not use (18 atoms): 11 s on 4 vCPUs (AMD EPYC).", "r²SCAN+U single point, 8 runs (18 atoms): from 18 s (48 k-points, light settings) to 28 s (50 k-points, spin-polarised, light settings) on 4 vCPUs (Intel Xeon), summing to 3.0 min.", "r²SCAN+U single point, 11 runs (spin-polarised): from 10 s (36 atoms, 24 k-points, light settings) to 37 s (18 atoms, 240 k-points) on 16 vCPUs (Intel Xeon), summing to 3.7 min.", "r²SCAN+U relaxation (18 atoms, 48 k-points, spin-polarised, 6 steps): 18 s on 16 vCPUs (Intel Xeon).", "r²SCAN+U single point with band energies, 3 runs (36 atoms, spin-polarised): from 19 s (16 k-points, bands at 13 k-points) to 2.2 min (120 k-points, bands at 100 k-points) on 16 vCPUs (Intel Xeon), summing to 3.5 min.", "r²SCAN+U+SOC single point with band energies (36 atoms, 16 k-points, bands at 13 k-points): 47 s on 16 vCPUs (Intel Xeon).", "Together these used 2.4 vCPU-hours."]}}